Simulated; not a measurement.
{"formula": "Li8ZrO6", "space_group": "R-3", "property": "relaxed structure and formation energy", "method": {"name": "r²SCAN", "program": "dft", "known_error": "On oxides and halides in our tests, it missed measured formation enthalpies by 0.07 eV per atom and volumes by 1% on average. Its competing phases and elements may have used any of our builds. Put on one zero, their energies agreed within 0.13 meV per atom in nine of ten, but about one magnetic run in fifty ended in another state."}, "notes": ["A learned potential took the relaxation's first steps, and DFT finished it. No distortion of lower symmetry was looked for, except any that an order of spins or orbitals brings, so the crystal may be unstable against one.", "The hull is built from a list of measured and predicted phases of these elements, in the same method. Most of those were relaxed by a learned potential and then loosely by DFT, which in a few left the potential's cell as it was.", "In our tests the cohesive energies of 22 transition metals missed by 0.4 eV per atom on average, and a compound carries its elements' errors in proportion.", "A label such as Li1 counts that element's sites, in the structure's order.", "The formation energy is relative to bcc Li, ω-Zr (lower in r²SCAN than its usual form) and O₂ molecules.", "The relaxed crystal is itself among the listed phases, one from the Materials Project.", "The gap in r²SCAN is typically 20 to 30% too narrow, by our tests."], "values": {"formation_energy_eV_per_atom": -2.382, "energy_above_hull_meV_per_atom": 0, "cohesive_energy_eV_per_atom": 4.74, "band_gap_eV": 5.56, "gap_is_direct": false, "least_direct_gap_eV": 5.78, "density_g_per_cm3": 3.04, "volume_Å3_per_atom": 8.84, "magnetic_order": "none", "dimensions_of_bonding": 3, "is_polar": false, "nearest_neighbours_Å": {"Li–O": 1.88, "Zr–O": 2.12}, "neighbours": {"Li1": "6 O (3 at 2.13 and 3 at 2.40 Å) [LiO₆ octahedron, uneven bonds, angles 84 to 96°]", "Li2": "4 O at 1.88 to 2.00 Å [LiO₄ tetrahedron, angles 97 to 121°]", "Zr": "6 O at 2.12 Å [ZrO₆ octahedron]", "O": "6 Li (5 at 1.88 to 2.13 and 1 at 2.40 Å) and 1 Zr at 2.12 Å"}, "shortest_distances_of_other_pairs_Å": {"Li–Li": 2.28, "Li–Zr": 2.74}, "lowest_mixture_of_other_formulas": [{"formula": "Li2O", "space_group": "Fm-3m", "share_of_atoms": 0.5, "formation_energy_eV_per_atom": -1.982, "structure_is_from": "the Materials Project"}, {"formula": "Li6Zr2O7", "space_group": "C2/c", "share_of_atoms": 0.5, "formation_energy_eV_per_atom": -2.779, "structure_is_from": "the Materials Project"}], "energy_above_that_mixture_meV_per_atom": -2}, "measured": ["Measured: density 2.99 g/cm³.", "Measured: formation enthalpy -3564.8 kJ/mol (298 K)."], "structure": {"cell": {"a": 5.456, "c": 15.422}, "sites": [["Li", "6c", 0, 0, 0.3447], ["Li", "18f", 0.018, 0.3735, 0.8781], ["Zr", "3a", 0, 0, 0], ["O", "18f", 0.0109, 0.3174, 0.0817]], "relaxed_in": "r²SCAN", "before_relaxation": {"source": "a calculated one from the Materials Project", "space_group": "R-3", "cell": {"a": 5.453, "c": 15.387}, "sites": [["Li", "6c", 0, 0, 0.3448], ["Li", "18f", 0.0181, 0.3726, 0.878], ["Zr", "3a", 0, 0, 0], ["O", "18f", 0.0112, 0.3179, 0.0817]]}}, "notes_on_the_results": {"notes": ["Through its 6 O, Li1 shares edges with 9 Li and 3 Zr, and corners with 12 Li (Li–O–Li 120 to 163°). Through its 4 O, Li2 shares edges with 5 Li and 1 Zr, and corners with 10 Li (Li–O–Li 98 to 163°) and 2 Zr. Through its 6 O, Zr shares edges with 12 Li, and corners with 12 Li.", "Learned potentials relaxed some other structures of this formula and put them higher, and DFT didn't calculate them. The nearest is in space group P6_3cm, and is estimated to lie about 75 meV per atom higher.", "No moments survive from a start with parallel spins.", "The band gap is indirect, from Γ to the zone-boundary point k = (0, 0.5, 1). The least direct gap lies at a point near k = (0.59, −0.38, 0.33). Here k is in the reciprocal axes of the conventional cell."]}, "run_times": {"relaxation_and_ground_state": ["The learned potential PET-MAD, first guess at the structure, which DFT may not use (15 atoms): 11 s on 4 vCPUs (AMD EPYC).", "r²SCAN single point, 2 runs (15 atoms): 7 s (81 k-points, spin-polarised) and 10 s (7×7×7 k-mesh) on 4 vCPUs (AMD EPYC).", "r²SCAN relaxation (15 atoms, 81 k-points, 6 steps): 8 s on 4 vCPUs (AMD EPYC).", "r²SCAN single point with band energies, 3 runs (15 atoms, 81 k-points): from 5 s (bands at 19 k-points) to 9 s (bands at 89 k-points) on 4 vCPUs (AMD EPYC), summing to 20 s.", "Together these used 3.7 vCPU-minutes."]}}